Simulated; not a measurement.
{"material": "amorphous SiO₂/largely crystalline HfO₂ with an oxide layer of 75% Sr and 25% V", "family": "dipole layers between amorphous silica and largely crystalline hafnia", "design": {"dopant": "V", "codopant": "Sr", "share": 75}, "added_cations_1e14_per_cm2": {"Sr": 5.44, "V": 1.81}, "method": "Learned potentials made this structure. NEP89 quenched the two films, and PET-MAD relaxed them, and then, with every mass set to 25 u, melted the middle of the stack at 5000 K, held it at 3200 K for 4.5 ps, cooled it to 1400 K in 9 ps and then to 100 K, and relaxed it. r²SCAN at 500 eV (PAW, Γ point, dipole correction) then relaxed it for up to 12 steps, towards 0.12 eV/Å. Atoms tagged 0 stayed where the potentials put them, and those tagged 2 moved as one body. The undoped stacks' and crystalline oxides' values were calculated beforehand in the DFT code, with the same PAW files. A threshold shift is the vacuum step of a blank, which is the same stack with a layer of HfO₂, less this stack's.", "check_against_measurements": "This method missed its check: for six elements, differences between mean shifts were 0.32 V off, where 0.25 was allowed and predicting no change gives 0.44. That supports a large change's direction, and not its size. The other quantities are unchecked. Measured with Sr alone, in other stacks: the most negative of five caps of unknown dose (Kirsch et al., Applied Physics Letters, 2008), whose shifts were 0.25 to 0.6 V in size (Sivasubramani et al., VLSI Symposium 2007). No measured shift was compared for V.", "limits": "There is no silicon channel, gate metal or fixed charge, and the layer was put at the interface by hand. The potentials have no explicit long-range electrostatics. PET-MAD's energies favour large dipoles more than r²SCAN's do, so it probably exaggerates differences between layers. The slab's free faces can set its gap. The melt's height is fixed by an assumed volume for each oxide, which the added thickness mostly repeats.", "note": "This is one small glass. Its step scatters from glass to glass by 0.6 to 1.2 V, depending on the layer, so only the mean of many is a prediction. A state's shares are as the DFT code divides it among the atoms, and another division would give other shares.", "zero_of_the_shifts": "The blank only adds HfO₂ to HfO₂, which should shift nothing, yet its vacuum step lies 0.26 ± 0.05 V from that of the stack with no layer, for an unknown cause. So the zero of these shifts is unsure by about that much, and those from the blank were mostly more negative than the measured ones.", "threshold_shift_of_all_cells_V": {"mean": -0.966, "standard_error": 0.083, "cells": 128, "mean_from_the_stack_with_no_layer": -0.702}, "r2SCAN": {"vacuum_step_hafnia_less_silica_eV": -0.62, "slab_gap_eV": 3.313, "highest_filled_state_shares": {"Si": 0.02, "O": 0.95, "Hf": 0.02, "V": 0.0, "Sr": 0.01}, "lowest_empty_state_shares": {"Si": 0.0, "O": 0.27, "Hf": 0.02, "V": 0.69, "Sr": 0.01}, "threshold_shift_V": -1.401, "largest_force_left_eV_per_angstrom": 0.398, "dopants": {"Sr": {"effective_coordination_number": 5.28, "oxygen_bond_angstrom": 2.576, "share_of_its_oxygens_on_Si": 0.52, "share_of_its_oxygens_on_Hf": 0.41}, "V": {"effective_coordination_number": 3.9, "oxygen_bond_angstrom": 1.715, "share_of_its_oxygens_on_Si": 0.12, "share_of_its_oxygens_on_Hf": 0.38}}, "Si_O_Si_bridges": 42, "oxygens_on_one_Si": 12, "O_O_bonds": 0}, "structure_from_the_learned_potentials": {"cell_angstrom": [10.5, 10.5, 29.0], "elements": "Si O O Si O O Si O O O O O O O O O O O Si Si O Si O O O O Si Si O O Si O O Si Si O Si O Si Si O O O O Si Si O O O O O O O Si Si O O O Si Si Si O O Si O O O Si O O O Si O Hf Hf O Hf O O O Hf O O Hf O O O O O O Hf Hf Hf O O O O Hf O Hf Hf O O Hf Hf O O Hf O Hf Hf O Hf O Hf O Hf O O O O O Hf O O Hf O O O Hf O O O O O O O O O O O Hf O Hf V O Sr O O Sr O O O Sr O Sr Sr O V O Sr O O", "tags": "1101100101110010011011110110010001000101000001111001001000110110100010101112221221122122211212112222111212211222211211112211221211212112212211121111111111111111111", "positions_angstrom": [[4.921, 9.292, 10.904], [3.478, 6.682, 9.611], [6.627, 9.704, 5.246], [7.937, 2.111, 12.528], [9.904, 6.338, 11.34], [6.718, 4.893, 7.44], [4.509, 2.993, 8.153], [5.841, 3.025, 9.119], [7.6, 8.615, 7.538], [0.502, 8.359, 12.8], [4.545, 5.264, 11.645], [6.383, 8.779, 10.204], [5.556, 5.339, 5.103], [1.045, 4.351, 5.764], [3.963, 9.661, 9.629], [8.348, 3.036, 8.103], [1.243, 9.675, 5.377], [7.936, 4.961, 9.735], [0.803, 7.327, 11.632], [0.204, 8.68, 6.154], [6.466, 9.514, 15.568], [8.059, 9.112, 15.78], [10.071, 1.511, 9.774], [0.953, 8.135, 10.19], [4.457, 6.346, 7.222], [8.756, 8.817, 14.39], [3.684, 6.503, 11.235], [7.862, 9.688, 6.323], [9.864, 2.401, 6.066], [7.289, 3.657, 15.665], [4.021, 10.445, 8.263], [7.293, 3.114, 5.655], [2.915, 6.08, 5.13], [0.7, 2.735, 9.695], [3.371, 5.82, 8.285], [4.822, 3.277, 6.574], [7.117, 3.914, 8.684], [7.75, 0.278, 9.391], [1.555, 5.878, 6.019], [9.525, 5.392, 9.983], [3.652, 4.265, 8.703], [3.831, 10.454, 5.142], [1.917, 5.953, 7.6], [3.85, 1.557, 8.352], [6.113, 4.17, 6.101], [8.621, 1.218, 10.391], [8.944, 8.55, 9.766], [4.494, 7.753, 16.284], [6.528, 2.062, 13.232], [1.891, 1.73, 5.995], [5.171, 9.845, 7.281], [1.94, 2.27, 10.572], [8.015, 0.734, 6.812], [0.844, 2.901, 6.5], [5.144, 9.194, 16.472], [9.223, 9.119, 5.645], [2.683, 10.059, 7.427], [0.941, 3.118, 8.113], [10.334, 8.004, 9.037], [7.575, 9.172, 9.142], [2.395, 0.167, 5.94], [4.355, 7.967, 11.654], [8.856, 10.381, 16.442], [8.362, 2.306, 6.632], [10.443, 4.1, 10.195], [4.749, 7.971, 5.224], [0.517, 7.113, 5.762], [4.431, 6.442, 5.608], [9.962, 6.426, 8.769], [0.293, 8.938, 7.761], [8.72, 0.707, 11.989], [5.069, 9.499, 5.682], [0.073, 8.971, 18.195], [3.604, 3.595, 18.281], [9.309, 0.252, 18.396], [3.663, 9.006, 22.078], [4.78, 7.258, 22.366], [6.145, 0.255, 23.839], [2.206, 6.981, 19.503], [3.662, 5.511, 22.078], [4.778, 0.256, 22.364], [3.383, 2.454, 13.512], [7.749, 2.536, 10.894], [7.444, 9.0, 23.467], [3.663, 2.009, 22.076], [10.271, 7.224, 20.258], [8.913, 5.504, 22.078], [6.19, 2.001, 21.88], [8.588, 0.25, 23.889], [8.256, 7.843, 16.773], [9.084, 7.496, 18.546], [2.195, 9.005, 23.471], [0.948, 5.347, 19.718], [3.339, 3.758, 23.89], [10.454, 1.87, 18.124], [4.832, 3.731, 20.214], [8.588, 3.749, 23.888], [4.778, 3.759, 22.364], [8.593, 7.252, 23.895], [7.44, 2.0, 23.465], [3.831, 0.279, 18.52], [7.316, 6.905, 19.315], [1.693, 7.163, 16.134], [2.192, 2.007, 23.466], [3.17, 7.014, 17.62], [0.896, 3.757, 23.84], [8.915, 9.0, 22.078], [1.373, 8.905, 19.757], [4.6, 5.505, 18.176], [10.032, 7.252, 22.37], [10.028, 3.752, 22.365], [0.944, 8.995, 21.887], [7.443, 5.501, 23.467], [10.339, 0.26, 20.236], [6.329, 8.815, 19.808], [3.344, 7.259, 23.897], [1.138, 1.96, 19.749], [7.211, 4.023, 19.398], [2.128, 5.03, 17.649], [5.231, 0.229, 20.172], [6.191, 8.998, 21.883], [6.151, 7.252, 23.84], [0.783, 5.447, 16.193], [2.261, 3.772, 19.831], [6.146, 3.755, 23.838], [2.192, 5.507, 23.47], [2.566, 1.832, 18.246], [0.94, 2.001, 21.882], [5.098, 2.08, 18.184], [6.322, 2.225, 19.759], [6.191, 5.502, 21.882], [10.165, 5.724, 18.026], [0.941, 5.501, 21.884], [10.256, 3.724, 20.22], [7.772, 1.458, 18.714], [3.339, 0.258, 23.889], [8.912, 2.0, 22.074], [2.383, 0.173, 20.038], [0.901, 7.252, 23.845], [0.897, 0.257, 23.84], [8.193, 9.256, 19.325], [5.908, 5.516, 19.734], [4.994, 7.332, 20.279], [10.029, 0.251, 22.365], [8.221, 4.403, 14.461], [5.575, 9.328, 18.056], [5.654, 1.799, 15.45], [3.583, 3.021, 16.171], [8.903, 3.135, 13.349], [0.572, 9.278, 15.147], [2.87, 8.968, 18.242], [1.402, 3.998, 14.976], [4.183, 10.496, 16.387], [8.79, 3.595, 17.751], [7.454, 5.562, 13.591], [2.312, 0.556, 12.159], [8.148, 7.765, 12.454], [2.147, 6.464, 11.847], [2.447, 2.598, 14.913], [4.791, 0.079, 11.82], [4.862, 2.984, 11.64], [1.613, 1.111, 14.872], [9.461, 5.173, 15.407]]}, "structure_after_r2SCAN": {"cell_angstrom": [10.5, 10.5, 29.0], "elements": "Si O O Si O O Si O O O O O O O O O O O Si Si O Si O O O O Si Si O O Si O O Si Si O Si O Si Si O O O O Si Si O O O O O O O Si Si O O O Si Si Si O O Si O O O Si O O O Si O Hf Hf O Hf O O O Hf O O Hf O O O O O O Hf Hf Hf O O O O Hf O Hf Hf O O Hf Hf O O Hf O Hf Hf O Hf O Hf O Hf O O O O O Hf O O Hf O O O Hf O O O O O O O O O O O Hf O Hf V O Sr O O Sr O O O Sr O Sr Sr O V O Sr O O", "tags": "1101100101110010011011110110010001000101000001111001001000110110100010101112221221122122211212112222111212211222211211112211221211212112212211121111111111111111111", "positions_angstrom": [[4.952, 9.241, 10.899], [3.478, 6.705, 9.591], [6.627, 9.704, 5.246], [7.957, 1.604, 12.483], [9.874, 6.265, 11.342], [6.718, 4.893, 7.44], [4.509, 2.993, 8.153], [5.839, 3.039, 9.13], [7.6, 8.615, 7.538], [0.69, 8.346, 12.744], [4.633, 5.325, 11.568], [6.331, 8.607, 10.141], [5.556, 5.339, 5.103], [1.045, 4.351, 5.764], [3.97, 9.685, 9.65], [8.348, 3.036, 8.103], [1.243, 9.675, 5.377], [7.898, 4.933, 9.802], [0.749, 7.252, 11.612], [0.204, 8.68, 6.154], [5.855, 8.554, 15.167], [7.48, 8.146, 15.302], [9.968, 1.416, 9.582], [0.93, 8.072, 10.17], [4.457, 6.346, 7.222], [8.089, 7.8, 13.878], [3.635, 6.486, 11.202], [7.862, 9.688, 6.323], [9.864, 2.401, 6.066], [6.673, 2.623, 15.664], [4.021, 10.445, 8.263], [7.293, 3.114, 5.655], [2.915, 6.08, 5.13], [0.618, 2.631, 9.65], [3.371, 5.82, 8.285], [4.822, 3.277, 6.574], [7.117, 3.914, 8.684], [7.584, 0.202, 9.307], [1.555, 5.878, 6.019], [9.534, 5.347, 9.99], [3.652, 4.265, 8.703], [3.831, 10.454, 5.142], [1.917, 5.953, 7.6], [3.85, 1.557, 8.352], [6.113, 4.17, 6.101], [8.573, 1.048, 10.269], [8.94, 8.537, 9.709], [3.859, 6.803, 15.91], [6.562, 1.644, 13.248], [1.891, 1.73, 5.995], [5.171, 9.845, 7.281], [1.806, 2.07, 10.518], [8.015, 0.734, 6.812], [0.844, 2.901, 6.5], [4.519, 8.246, 16.069], [9.223, 9.119, 5.645], [2.683, 10.059, 7.427], [0.941, 3.118, 8.113], [10.309, 7.968, 9.018], [7.539, 9.084, 9.136], [2.395, 0.167, 5.94], [4.322, 7.93, 11.655], [8.254, 9.433, 15.983], [8.362, 2.306, 6.632], [10.364, 3.996, 10.178], [4.749, 7.971, 5.224], [0.517, 7.113, 5.762], [4.431, 6.442, 5.608], [9.94, 6.373, 8.758], [0.293, 8.938, 7.761], [8.731, 0.324, 11.766], [5.069, 9.499, 5.682], [-0.601, 8.05, 17.805], [2.95, 2.684, 17.936], [8.61, -0.708, 18.001], [2.973, 8.056, 21.691], [4.09, 6.307, 21.98], [5.456, -0.696, 23.453], [1.537, 6.071, 19.143], [2.972, 4.561, 21.692], [4.088, -0.694, 21.978], [3.162, 1.99, 13.215], [7.744, 2.312, 10.951], [6.754, 8.05, 23.081], [2.973, 1.058, 21.69], [9.586, 6.31, 19.879], [8.224, 4.553, 21.692], [5.5, 1.05, 21.494], [7.898, -0.7, 23.503], [7.655, 6.92, 16.353], [8.405, 6.565, 18.154], [1.505, 8.054, 23.085], [0.288, 4.437, 19.359], [2.649, 2.808, 23.504], [9.808, 0.865, 17.718], [4.135, 2.783, 19.822], [7.898, 2.798, 23.502], [4.088, 2.809, 21.978], [7.903, 6.302, 23.509], [6.75, 1.049, 23.079], [3.166, -0.644, 18.119], [6.624, 5.96, 18.886], [0.997, 6.365, 15.846], [1.503, 1.056, 23.08], [2.516, 6.103, 17.263], [0.207, 2.807, 23.454], [8.225, 8.05, 21.691], [0.683, 7.99, 19.376], [3.928, 4.574, 17.818], [9.342, 6.302, 21.983], [9.338, 2.801, 21.979], [0.254, 8.045, 21.501], [6.753, 4.551, 23.081], [9.655, -0.692, 19.839], [5.643, 7.87, 19.422], [2.654, 6.309, 23.511], [0.474, 1.01, 19.356], [6.533, 3.061, 19.118], [1.449, 4.141, 17.262], [4.543, -0.73, 19.784], [5.501, 8.048, 21.497], [5.461, 6.302, 23.454], [0.108, 4.657, 15.85], [1.57, 2.839, 19.444], [5.457, 2.805, 23.452], [1.502, 4.557, 23.084], [1.903, 0.914, 17.83], [0.25, 1.05, 21.496], [4.428, 1.124, 17.802], [5.635, 1.27, 19.382], [5.501, 4.552, 21.496], [9.519, 4.829, 17.714], [0.251, 4.55, 21.498], [9.578, 2.781, 19.819], [7.101, 0.508, 18.357], [2.649, -0.692, 23.503], [8.222, 1.049, 21.688], [1.715, -0.741, 19.645], [0.211, 6.301, 23.459], [0.207, -0.694, 23.454], [7.51, 8.306, 18.951], [5.242, 4.575, 19.361], [4.314, 6.388, 19.891], [9.339, -0.699, 21.979], [7.54, 3.345, 14.403], [4.915, 8.413, 17.659], [5.091, 0.821, 15.07], [3.072, 2.276, 15.846], [8.888, 2.446, 13.485], [0.146, 8.758, 15.014], [2.187, 8.057, 17.852], [0.969, 3.452, 14.528], [3.535, 9.539, 15.952], [8.217, 2.678, 17.588], [6.657, 4.355, 13.405], [2.073, 0.082, 11.894], [6.936, 6.495, 12.249], [2.106, 6.344, 11.76], [2.044, 2.079, 14.49], [4.887, -0.026, 11.871], [4.931, 2.909, 11.812], [1.233, 0.605, 14.361], [8.698, 4.286, 15.275]]}, "run_times": ["melt and quench of 2 cells with the learned potential PET-MAD, 64 runs (163 atoms): 2,560 to 5,248 s each on 4 vCPUs (AMD EPYC, Intel Xeon).", "r²SCAN relaxation, 128 runs (163 atoms): 107 to 1,574 s each on 16 vCPUs (AMD EPYC, Intel Xeon).", "HSE06 single point, 4 runs (163 atoms): 439 to 1,027 s each on 16 vCPUs (AMD EPYC, Intel Xeon)."]}